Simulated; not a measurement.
{"formula": "NH4AlBP2O8(OH)", "space_group": "P2_1/c", "property": "orbital make-up of the electronic states", "method": {"name": "r²SCAN, with Löwdin's projections of the states", "program": "our DFT code", "known_error": "In our tests on 61 crystals, our DFT code and VASP agreed within 0.05 eV on a centre and 1 point on a share nine times in ten, but another choice of orbitals often changes a share by 10 to 60% of itself, and typically moves a centre by 0.1 eV, or by 0.3 for an early metal's d and 0.7 for a metal's p."}, "notes": ["Our DFT code projects the states on free atoms' orbitals, made orthogonal by Löwdin's method, and our own script averages over energy, so counts and shares are approximate.", "A shell's centre is the mean energy of the middle 80% of its filled states, over all its element's atoms, and its marks are the means around their 10% and 90% points. Its count includes its share of the bonds, so a formally empty shell has one too.", "What a shell has below the lowest energy that is counted, as in the 2s bands of N, O and F, is left out, so its count can be short.", "Energies are from the valence-band top, and states are counted down to −12 eV. A shell may have gaps between its marks, so its centre is a mean and needn't be a level. Weight in a distant band can pull a mark far out, and the centre too.", "The shares of the highest filled and the lowest empty state are means over any states that are degenerate with them. Those within 0.3 eV can differ, since a flatter band nearby can outweigh that state.", "The remaining notes are on the crystal's structure and ground state.", "The gap in r²SCAN is typically 20 to 30% too narrow, by our tests."], "caution": "Some of these results are doubtful; see the notes after them.", "structure": {"cell": {"a": 9.318, "b": 8.312, "c": 9.464, "beta": 104.37}, "sites": [["N", "4e", 0.177, 0.0976, 0.0666], ["H", "4e", 0.1034, 0.1847, 0.0179], ["H", "4e", 0.1437, 0.0514, 0.1553], ["H", "4e", 0.1829, 0.0064, -0.0048], ["H", "4e", 0.2792, 0.148, 0.1061], ["H", "4e", 0.3863, 0.0711, 0.4967], ["Al", "4e", 0.2052, 0.6536, 0.9336], ["B", "4e", 0.3329, 0.0572, 0.6963], ["P", "4e", 0.0729, 0.5621, 0.204], ["P", "4e", 0.4139, 0.7391, 0.7261], ["O", "4e", 0.0779, 0.5138, 0.8053], ["O", "4e", 0.0805, 0.6553, 0.067], ["O", "4e", 0.1106, 0.6651, 0.3419], ["O", "4e", 0.1887, 0.079, 0.7273], ["O", "4e", 0.3048, 0.0378, 0.5356], ["O", "4e", 0.344, 0.6313, 0.8195], ["O", "4e", 0.3446, 0.7192, 0.565], ["O", "4e", 0.4121, 0.5818, 0.2732], ["O", "4e", 0.4163, 0.2041, 0.7411]], "relaxed_in": "r²SCAN", "starting_structure": "a measured one from the Crystallography Open Database"}, "values": {"filled_shells": {"N 2p": {"electrons_per_atom": 4.2, "centre_eV": -6.96, "lower_mark_eV": -7.3, "upper_mark_eV": -5.1}, "H 1s": {"electrons_per_atom": 0.4, "centre_eV": -7.05, "lower_mark_eV": -7.6, "upper_mark_eV": -5.8}, "Al 3p": {"electrons_per_atom": 0.8, "centre_eV": -5.21, "lower_mark_eV": -7.7, "upper_mark_eV": -2.5}, "B 2p": {"electrons_per_atom": 1.1, "centre_eV": -6.59, "lower_mark_eV": -9.0, "upper_mark_eV": -3.5}, "P 3p": {"electrons_per_atom": 1.1, "centre_eV": -5.4, "lower_mark_eV": -7.9, "upper_mark_eV": -2.5}, "O 2p": {"electrons_per_atom": 5.0, "centre_eV": -3.1, "lower_mark_eV": -7.4, "upper_mark_eV": -0.6}}, "shares_within_0.3_eV_of_the_valence_band_top_percent": {"O 2p": 98, "the rest": 1}, "shares_within_0.3_eV_of_the_conduction_band_bottom_percent": {"H 1s": 38, "O 2p": 5, "Al 3p": 2, "B 2p": 1, "P 3p": 1, "the rest": 53}, "shares_of_the_highest_filled_state_percent": {"O 2p": 98, "the rest": 1}, "shares_of_the_lowest_empty_state_percent": {"H 1s": 39, "O 2p": 4, "the rest": 56}}, "ground_state": {"method": "r²SCAN", "program": "our DFT code", "energy_above_hull_meV_per_atom": 0, "magnetic_order": "none"}, "notes_on_the_results": {"notes": ["The rest of the states lies in shells that aren't named, such as most elements' outer s, or in no orbital, as between the atoms. At the conduction-band bottom it is so large that the named shells are a poor description."]}, "run_times": {"this_property": ["Our DFT code, r²SCAN single point with density of states (76 atoms, 3×3×3 k-mesh, 252-point k-mesh for the density of states): 2.3 min on 16 vCPUs (AMD EPYC)."]}}